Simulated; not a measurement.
{"material": "amorphous SiO₂/largely crystalline HfO₂ with an oxide layer of 50% Tc and 50% Y, at 3.6×10¹⁴ cations/cm²", "family": "thinner and thicker dipole layers between amorphous silica and largely crystalline hafnia", "design": {"dopant": "Tc", "codopant": "Y", "share": 50, "cations": 4}, "added_cations_1e14_per_cm2": {"Tc": 1.81, "Y": 1.81}, "method": "Learned potentials made this structure. NEP89 quenched the two films, and PET-MAD relaxed them, and then, with every mass set to 25 u, melted the middle of the stack at 5000 K, held it at 3200 K for 4.5 ps, cooled it to 1400 K in 9 ps and then to 100 K, and relaxed it. r²SCAN at 500 eV (PAW, Γ point, dipole correction) then relaxed it for up to 12 steps, towards 0.12 eV/Å. Atoms tagged 0 stayed where the potentials put them, and those tagged 2 moved as one body. The undoped stacks' and crystalline oxides' values were calculated beforehand in the DFT code, with the same PAW files. A threshold shift is the vacuum step of a blank, which is the same stack with a layer of HfO₂, less this stack's. In trials with Tc alone, at eight cations a cell, no chain of bonds joined the silica to the hafnia in 8 of 11 cells. The shift of such a cell is that of two separate faces with the oxide between them, and not of a bonded gate stack. The blank's layer has as many cations as this one. What HSE06 adds to the blank is taken from a blank with eight. No cell was tested for whether bonds still join the silica to the hafnia.", "check_against_measurements": "At this dose the method failed its check. With La, Al and Y, mean shifts from the blank were 0.165 V off, where predicting no shift gives 0.166, though the three came out in the measured order. From the stack with no layer, which wasn't the check's zero, they were 0.05 V off. The measured values were interpolated or scaled from other doses, and the other elements and quantities are unchecked at this one. No measured shift was compared for Tc. Measured with Y alone, in other stacks: −0.14 V for 0.1 nm of its oxide, and −0.22 V for 0.7 nm (Zheng et al., IEEE Transactions on Electron Devices, 2022).", "limits": "There is no silicon channel, gate metal or fixed charge, and the layer was put at the interface by hand. The potentials have no explicit long-range electrostatics. PET-MAD's energies favour large dipoles more than r²SCAN's do, so it probably exaggerates differences between layers. The slab's free faces can set its gap. The melt's height is fixed by an assumed volume for each oxide, which the added thickness mostly repeats.", "note": "This is one small glass. Its step scatters from glass to glass by 0.6 to 1.2 V, depending on the layer, so only the mean of many is a prediction. A state's shares are as the DFT code divides it among the atoms, and another division would give other shares.", "zero_of_the_shifts": "The blank only adds HfO₂ to HfO₂, which should shift nothing, yet its vacuum step lies 0.21 ± 0.05 V from that of the stack with no layer, for an unknown cause. So the zero of these shifts is unsure by about that much, and those from the blank were mostly more negative than the measured ones.", "threshold_shift_of_all_cells_V": {"mean": -0.266, "standard_error": 0.083, "cells": 114, "mean_from_the_stack_with_no_layer": -0.044}, "left_out_of_the_mean_because": "the gap was under 0.2 eV", "r2SCAN": {"vacuum_step_hafnia_less_silica_eV": 0.578, "slab_gap_eV": 0.007, "highest_filled_state_shares": {"O": 0.93, "Si": 0.0, "Hf": 0.05, "Y": 0.0, "Tc": 0.02}, "lowest_empty_state_shares": {"O": 0.47, "Si": 0.01, "Hf": 0.0, "Y": 0.0, "Tc": 0.5}, "threshold_shift_V": -2.416, "largest_force_left_eV_per_angstrom": 0.185, "dopants": {"Tc": {"effective_coordination_number": 3.81, "oxygen_bond_angstrom": 1.726, "share_of_its_oxygens_on_Si": 0.38, "share_of_its_oxygens_on_Hf": 0.12}, "Y": {"effective_coordination_number": 4.21, "oxygen_bond_angstrom": 2.176, "share_of_its_oxygens_on_Si": 0.67, "share_of_its_oxygens_on_Hf": 0.22}}, "Si_O_Si_bridges": 38, "oxygens_on_one_Si": 20, "O_O_bonds": 0}, "structure_from_the_learned_potentials": {"cell_angstrom": [10.5, 10.5, 29.0], "elements": "O Si Si O O Si Si O O Si O O O O O O Si Si O O O O O Si O O O O O Si O O Si Si Si O O O O O Si O Si O O Si O Si O O O O O O Si Si Si O Si O Si O O O O O Si Si Si O O O O O O O Hf O O Hf Hf O Hf O Hf O O Hf O O O Hf O O Hf O Hf O O Hf O O O O Hf O O O Hf Hf O O O Hf O Hf O Hf O O O Hf O Hf O Hf O O O Hf O O Hf O O Hf O Hf O O O Hf O O O O O O Y O O O O Tc O O Tc Y", "tags": "01110110100100100000110011110000010110001101001101000110001101001101100012212112121121211212222111121122221221122221211121122112121112212211212211111111111111", "positions_angstrom": [[3.617, 1.126, 7.56], [0.786, 1.131, 19.463], [10.03, 1.716, 15.289], [7.622, 0.968, 9.974], [2.63, 7.328, 5.734], [3.134, 3.409, 12.736], [3.493, 0.873, 11.29], [6.095, 4.151, 5.971], [0.755, 8.338, 14.915], [1.507, 3.139, 6.356], [9.418, 0.23, 6.188], [2.003, 8.19, 10.224], [2.141, 4.634, 6.118], [0.182, 6.115, 6.18], [5.982, 3.292, 10.454], [10.441, 2.784, 6.024], [6.279, 2.517, 6.161], [1.749, 6.162, 6.51], [7.219, 9.412, 7.039], [8.988, 1.961, 8.11], [2.737, 10.084, 11.868], [0.33, 0.315, 15.522], [2.459, 2.173, 5.46], [8.832, 9.543, 7.14], [4.326, 4.481, 12.229], [4.409, 8.136, 11.338], [5.907, 6.06, 10.731], [2.075, 7.654, 12.759], [9.32, 8.074, 6.744], [2.61, 7.685, 8.829], [4.846, 8.746, 6.501], [6.202, 2.205, 7.76], [6.778, 5.261, 6.961], [10.387, 9.302, 15.922], [9.443, 6.507, 7.116], [10.15, 1.31, 10.483], [6.978, 4.467, 12.497], [1.699, 2.822, 7.951], [9.465, 6.393, 8.747], [7.808, 2.2, 5.709], [1.859, 7.277, 14.362], [6.747, 6.483, 14.454], [3.26, 8.761, 6.277], [9.495, 4.664, 10.769], [5.09, 1.649, 5.444], [9.194, 1.832, 6.486], [2.806, 1.509, 9.985], [2.807, 8.479, 11.619], [9.324, 9.931, 8.639], [2.84, 3.435, 14.286], [3.969, 6.852, 9.143], [2.619, 8.9, 7.755], [6.53, 4.688, 8.461], [1.183, 5.823, 14.573], [5.707, 4.593, 11.436], [3.077, 2.262, 8.588], [6.088, 8.315, 7.407], [6.265, 6.781, 6.916], [9.242, 6.146, 10.35], [3.818, 1.939, 12.416], [3.602, 1.123, 5.93], [4.998, 0.358, 10.773], [8.343, 5.433, 6.617], [1.749, 6.509, 8.117], [8.628, 1.554, 16.198], [5.712, 3.926, 15.016], [5.746, 3.326, 8.838], [9.185, 0.908, 9.321], [5.151, 7.37, 10.103], [5.972, 8.356, 9.039], [3.092, 10.142, 5.427], [4.138, 3.494, 8.688], [3.582, 4.42, 16.55], [0.45, 7.958, 21.55], [0.499, 9.709, 23.504], [6.889, 9.534, 19.993], [1.865, 9.708, 22.03], [3.643, 9.663, 16.323], [7.245, 9.502, 11.906], [7.114, 2.701, 22.048], [5.758, 7.868, 19.266], [5.702, 0.956, 21.56], [3.286, 5.851, 18.325], [4.382, 9.513, 19.456], [9.706, 4.452, 23.14], [4.256, 3.981, 18.835], [8.558, 9.705, 23.57], [0.282, 4.749, 19.374], [0.35, 2.944, 15.94], [8.225, 4.451, 21.761], [5.696, 1.399, 15.839], [7.114, 6.202, 22.048], [3.3, 9.706, 23.564], [8.56, 6.205, 23.57], [1.865, 2.707, 22.027], [9.897, 6.516, 19.228], [0.691, 7.954, 19.206], [6.901, 1.633, 12.678], [7.037, 0.782, 18.06], [7.117, 9.703, 22.043], [1.394, 4.993, 17.687], [9.706, 1.189, 19.085], [5.744, 2.701, 23.52], [5.698, 4.45, 21.562], [1.864, 6.208, 22.029], [2.98, 7.958, 21.746], [6.239, 9.143, 14.656], [8.228, 7.953, 21.756], [9.704, 7.954, 23.14], [6.02, 4.554, 19.471], [4.538, 6.292, 19.824], [5.7, 7.947, 21.561], [8.558, 2.701, 23.573], [9.706, 0.954, 23.138], [5.744, 6.199, 23.52], [8.351, 2.307, 18.189], [0.448, 4.456, 21.548], [2.938, 10.054, 18.1], [9.117, 3.985, 18.75], [1.822, 6.168, 19.937], [0.501, 2.707, 23.505], [4.85, 2.869, 17.009], [6.846, 2.619, 19.936], [4.447, 4.455, 23.142], [5.743, 9.703, 23.511], [1.739, 4.317, 15.744], [1.611, 1.006, 18.036], [2.982, 0.955, 21.744], [4.305, 1.296, 18.215], [4.447, 7.954, 23.142], [7.02, 6.292, 19.844], [8.807, 9.228, 15.361], [5.713, 0.612, 19.518], [2.978, 4.46, 21.746], [0.5, 6.205, 23.506], [4.841, 8.216, 15.919], [0.453, 0.961, 21.548], [4.448, 0.954, 23.14], [4.892, 6.871, 17.451], [1.315, 2.646, 19.956], [8.231, 0.954, 21.753], [7.011, 10.498, 16.185], [3.301, 2.706, 23.556], [3.301, 6.208, 23.561], [9.768, 2.022, 13.723], [2.436, 7.905, 18.193], [1.823, 3.574, 11.847], [1.381, 9.96, 19.871], [10.332, 2.948, 11.878], [8.794, 7.227, 11.38], [0.018, 8.877, 17.463], [6.569, 3.657, 17.625], [8.488, 4.395, 14.937], [6.673, 0.556, 11.428], [6.268, 8.949, 17.309], [3.349, 7.26, 14.957], [6.988, 4.749, 14.304], [7.915, 8.246, 13.664]]}, "structure_after_r2SCAN": {"cell_angstrom": [10.5, 10.5, 29.0], "elements": "O Si Si O O Si Si O O Si O O O O O O Si Si O O O O O Si O O O O O Si O O Si Si Si O O O O O Si O Si O O Si O Si O O O O O O Si Si Si O Si O Si O O O O O Si Si Si O O O O O O O Hf O O Hf Hf O Hf O Hf O O Hf O O O Hf O O Hf O Hf O O Hf O O O O Hf O O O Hf Hf O O O Hf O Hf O Hf O O O Hf O Hf O Hf O O O Hf O O Hf O O Hf O Hf O O O Hf O O O O O O Y O O O O Tc O O Tc Y", "tags": "01110110100100100000110011110000010110001101001101000110001101001101100012212112121121211212222111121122221221122221211121122112121112212211212211111111111111", "positions_angstrom": [[3.617, 1.126, 7.56], [1.496, 1.502, 19.36], [10.647, 1.916, 15.221], [7.635, 1.021, 9.947], [2.63, 7.328, 5.734], [3.422, 3.436, 12.727], [3.658, 0.894, 11.243], [6.095, 4.151, 5.971], [1.257, 8.504, 14.969], [1.507, 3.139, 6.356], [9.418, 0.23, 6.188], [2.04, 8.236, 10.218], [2.141, 4.634, 6.118], [0.182, 6.115, 6.18], [6.04, 3.308, 10.44], [10.441, 2.784, 6.024], [6.279, 2.517, 6.161], [1.749, 6.162, 6.51], [7.219, 9.412, 7.039], [8.988, 1.961, 8.11], [2.854, 10.142, 11.843], [0.972, 0.536, 15.492], [2.459, 2.173, 5.46], [8.832, 9.543, 7.14], [4.616, 4.533, 12.325], [4.473, 8.158, 11.309], [5.998, 6.098, 10.67], [2.211, 7.708, 12.731], [9.32, 8.074, 6.744], [2.61, 7.685, 8.829], [4.846, 8.746, 6.501], [6.202, 2.205, 7.76], [6.778, 5.261, 6.961], [10.928, 9.558, 15.889], [9.443, 6.507, 7.116], [10.211, 1.296, 10.443], [7.29, 4.585, 12.3], [1.699, 2.822, 7.951], [9.465, 6.393, 8.747], [7.808, 2.2, 5.709], [2.339, 7.468, 14.36], [7.494, 6.701, 14.276], [3.26, 8.761, 6.277], [9.773, 4.717, 10.769], [5.09, 1.649, 5.444], [9.194, 1.832, 6.486], [2.848, 1.521, 9.993], [2.893, 8.544, 11.582], [9.324, 9.931, 8.639], [3.174, 3.392, 14.277], [3.969, 6.852, 9.143], [2.619, 8.9, 7.755], [6.53, 4.688, 8.461], [1.778, 5.989, 14.65], [5.891, 4.64, 11.393], [3.077, 2.262, 8.588], [6.088, 8.315, 7.407], [6.265, 6.781, 6.916], [9.468, 6.188, 10.362], [4.068, 1.97, 12.327], [3.602, 1.123, 5.93], [5.112, 0.335, 10.675], [8.343, 5.433, 6.617], [1.749, 6.509, 8.117], [9.219, 1.768, 16.044], [6.275, 4.288, 14.912], [5.746, 3.326, 8.838], [9.189, 0.908, 9.328], [5.174, 7.37, 10.083], [5.972, 8.356, 9.039], [3.092, 10.142, 5.427], [4.138, 3.494, 8.688], [4.232, 4.648, 16.37], [1.284, 8.354, 21.368], [1.333, 10.105, 23.322], [7.65, 9.923, 19.782], [2.699, 10.104, 21.848], [4.301, 10.056, 16.163], [7.402, 9.432, 11.75], [7.948, 3.097, 21.866], [6.498, 8.286, 19.089], [6.536, 1.352, 21.378], [4.015, 6.182, 18.162], [5.109, 9.88, 19.307], [10.539, 4.848, 22.958], [5.033, 4.378, 18.676], [9.392, 10.101, 23.388], [1.012, 5.03, 19.27], [0.814, 3.186, 15.954], [9.059, 4.847, 21.579], [6.317, 1.748, 15.604], [7.948, 6.598, 21.866], [4.134, 10.102, 23.382], [9.393, 6.601, 23.388], [2.698, 3.103, 21.845], [10.654, 6.832, 19.249], [1.408, 8.334, 19.093], [7.231, 1.604, 12.626], [7.668, 1.193, 17.859], [7.951, 10.099, 21.862], [2.117, 5.29, 17.604], [10.422, 1.571, 18.96], [6.578, 3.097, 23.338], [6.532, 4.846, 21.38], [2.698, 6.604, 21.848], [3.814, 8.354, 21.564], [6.826, 9.41, 14.488], [9.062, 8.349, 21.574], [10.538, 8.35, 22.958], [6.815, 4.917, 19.272], [5.286, 6.699, 19.645], [6.533, 8.342, 21.379], [9.392, 3.097, 23.391], [10.54, 1.35, 22.957], [6.578, 6.595, 23.338], [9.075, 2.669, 18.022], [1.282, 4.852, 21.366], [3.653, 10.444, 17.964], [9.857, 4.362, 18.533], [2.59, 6.542, 19.746], [1.335, 3.103, 23.323], [5.556, 3.184, 16.873], [7.654, 3.008, 19.734], [5.281, 4.851, 22.96], [6.577, 10.099, 23.329], [2.313, 4.462, 15.745], [2.297, 1.385, 17.898], [3.816, 1.351, 21.562], [4.984, 1.661, 18.099], [5.281, 8.35, 22.96], [7.778, 6.69, 19.603], [9.375, 9.533, 15.254], [6.432, 0.976, 19.374], [3.812, 4.856, 21.564], [1.334, 6.601, 23.324], [5.402, 8.558, 15.748], [1.287, 1.357, 21.366], [5.282, 1.35, 22.958], [5.537, 7.178, 17.214], [2.06, 3.039, 19.764], [9.065, 1.349, 21.571], [7.616, 10.842, 16.034], [4.135, 3.102, 23.374], [4.135, 6.604, 23.379], [10.391, 2.133, 13.642], [3.097, 8.319, 18.006], [2.152, 3.683, 11.802], [2.13, 10.332, 19.7], [10.69, 2.968, 11.74], [9.138, 7.286, 11.419], [0.502, 9.187, 17.446], [7.301, 4.011, 17.41], [9.006, 4.386, 14.564], [6.781, 0.517, 11.448], [6.862, 9.307, 17.154], [3.885, 7.647, 14.747], [7.534, 4.972, 14.057], [8.516, 8.537, 13.523]]}, "run_times": ["melt and quench of 2 cells with the learned potential PET-MAD, 64 runs (158 atoms): 2,080 to 5,128 s each on 4 vCPUs (AMD EPYC, Intel Xeon).", "r²SCAN relaxation, 128 runs (158 atoms): 125 to 677 s each on 16 vCPUs (AMD EPYC, Intel Xeon).", "HSE06 single point, 3 runs (158 atoms): 720 to 1,061 s each on 16 vCPUs (AMD EPYC)."]}